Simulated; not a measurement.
{"formula": "Sc2W3O12", "space_group": "Pbcn", "property": "point defect", "of": {"defect": "Nd on Sc's site"}, "method": {"name": "HSE06 supercell at one k-point, with the atoms held where r²SCAN left them after a search in PBEsol, and corrected for its size, with the 4f electrons of Nd held in the core, as many as Nd³⁺ has", "program": "VASP 6.6.1, with our DFT code for the band gap and the permittivities, and pydefect 0.10.1 for the correction", "known_error": "This sort of defect wasn't checked systematically, but donors' levels deeper than 0.1 eV were 0.3 eV from measured ones on average, and anion vacancies' 0.5 eV; any level at which the 4f shell of Nd gains or loses an electron is missing, and so is any charge that needs one."}, "notes": ["Charges from +2 to −2 were calculated, in a supercell of 68 atoms whose images lie 9.6 Å apart. There, at one mean-value k-point, away from Γ, VASP relaxed 17 defect structures with PBEsol, and then, with r²SCAN, the best at each charge that the defect held. A relaxation stops, often at its first step in the second functional, once it is predicted to gain under 4 meV more in the first or 8 meV in the second, and that gain is counted. One that runs out of steps may have up to 50 meV left. The size correction (after Kumagai and Oba) uses a static permittivity of 7.2 to 7.7 by axis.", "VASP then ran HSE06 on three of the defect's structures and on the perfect cell, with the atoms held. Those are the states that were stable in r²SCAN or might become so, and the hybrid hasn't tested any other charge. The valence-band top is the perfect cell's highest level, moved by r²SCAN's step from its k-point to the true top, and the gap of 5.7 eV is HSE06's by our DFT code. These values leave out spin–orbit coupling, which hardly changes the ground state's gap.", "An electron that might trap itself beside it wasn't sought.", "The remaining notes are on the crystal's structure and ground state.", "In a wide-gap oxide of Ti, V, Nb, Ta, Mo or W, the gap in r²SCAN is typically 0 to 15% below the measured edge of absorption, by our tests."], "caution": "Some of these results are doubtful; see the notes after them.", "values": {"stable_charges": null, "transition_levels": null}, "structure": {"cell": {"a": 13.365, "b": 9.621, "c": 9.718}, "sites": [["Sc", "8d", 0.119, 0.2493, 0.0342], ["W", "4c", 0, 0.9755, 0.25], ["W", "8d", 0.1444, 0.3959, 0.3809], ["O", "8d", 0.0275, 0.3216, 0.4247], ["O", "8d", 0.0604, 0.1301, 0.8742], ["O", "8d", 0.0904, 0.0828, 0.1689], ["O", "8d", 0.1397, 0.4219, 0.9081], ["O", "8d", 0.1692, 0.3634, 0.2044], ["O", "8d", 0.2392, 0.3212, 0.4853]], "relaxed_in": "r²SCAN", "starting_structure": "a measured one from the Crystallography Open Database"}, "ground_state": {"method": "r²SCAN", "program": "our DFT code", "energy_above_hull_meV_per_atom": 0, "magnetic_order": "none"}, "notes_on_the_results": {"notes": ["Its levels in HSE06 aren't settled, since the study in r²SCAN, with self-interaction taken out, traps a hole on it, and the hybrid binds it less than that study does, and by under 0.6 eV if at all, on a structure from that study.", "Counting from the valence-band top, the study from r²SCAN's energies, in the same gap, has (+1/0) at 0.64 eV. That study's energy at a charge of +1 isn't plain r²SCAN's, whose self-interaction tends to spread a carrier. The trapped hole's energy is taken from its orbital, as calculated in the same structure without that carrier. Not all of that study's levels are settled.", "These further numbers aren't settled. By HSE06's own states, at +2, +1 and 0, (+2/+1) lies 0.09 eV above the valence-band top, and (+1/0) lies 0.22 eV above the valence-band top."]}, "run_times": {"this_property": ["Our DFT code, r²SCAN single point (68 atoms, 8 k-points): 11 s on 16 vCPUs (AMD EPYC).", "Our DFT code, HSE06 single point with band energies (68 atoms, 4 k-points, bands at 3 k-points): 7.9 min on 32 vCPUs (Intel Xeon).", "Our DFT code, r²SCAN single point with band energies (68 atoms, 3×3×3 k-mesh, bands at 4 k-points): 22 s on 16 vCPUs (AMD EPYC).", "Our DFT code, r²SCAN DFPT Γ-point phonons, permittivity and Born charges with their ground state (68 atoms, 8 k-points, further k-points of its own for the field's response): 5.4 min on 16 vCPUs (AMD EPYC).", "pydefect, finite-size charge corrections, 22 runs: 2 to 4 s each on 4 vCPUs, summing to 56 s.", "Its runs, timed or not, include those on the perfect crystal, and the semilocal search for the defect's structures."]}}